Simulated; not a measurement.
{"formula": "CaAl2Ge2", "space_group": "P-3m1", "property": "relaxed structure and formation energy", "method": {"name": "r²SCAN", "program": "dft", "known_error": "On alloys and other crystals with few anions or none in our tests, it missed measured formation enthalpies by 0.05 eV per atom and volumes by 1.5% on average."}, "notes": ["A learned potential took the relaxation's first steps, and DFT finished it. No distortion of lower symmetry was looked for, except any that an order of spins or orbitals brings, so the crystal may be unstable against one.", "The hull is built from a list of measured and predicted phases of these elements, in the same method. Most of those were relaxed by a learned potential and then loosely by DFT, which in a few left the potential's cell as it was.", "The formation energy is relative to fcc Ca, fcc Al and diamond Ge."], "caution": "Some of these results are doubtful; see the notes after them.", "structure": {"cell": {"a": 4.169, "c": 7.149}, "sites": [["Ca", "1a", 0, 0, 0], ["Al", "2d", "1/3", "2/3", 0.3722], ["Ge", "2d", "1/3", "2/3", 0.7386]], "relaxed_in": "r²SCAN", "before_relaxation": {"source": "a measured one from the Crystallography Open Database", "space_group": "P-3m1", "cell": {"a": 4.176, "c": 7.177}, "sites": [["Ca", "1a", 0, 0, 0], ["Al", "2d", "1/3", "2/3", 0.3707], ["Ge", "2d", "1/3", "2/3", 0.7378]]}}, "values": {"formation_energy_eV_per_atom": -0.482, "energy_above_hull_meV_per_atom": 0, "cohesive_energy_eV_per_atom": 3.89, "band_gap_eV": 0.0, "states_at_fermi_level_per_eV_per_atom": 0.05, "unenhanced_sommerfeld_coefficient_mJ_per_K2_per_mol_of_atoms": 0.13, "density_g_per_cm3": 3.69, "volume_Å3_per_atom": 21.52, "magnetic_order": "none", "dimensions_of_bonding": 3, "is_polar": false, "nearest_neighbours_Å": {"Al–Ge": 2.53, "Ca–Ge": 3.05}, "neighbours": {"Ca": "6 Ge at 3.05 Å [octahedron, angles 86 to 94°]", "Al": "4 Ge (3 at 2.53 and 1 at 2.62 Å) and 3 Al at 3.02 Å", "Ge": "4 Al (3 at 2.53 and 1 at 2.62 Å) and 3 Ca at 3.05 Å"}, "shortest_distances_of_other_pairs_Å": {"Ca–Al": 3.59}, "lowest_mixture_of_other_formulas": [{"formula": "Ca2Al2Ge3", "space_group": "C2/m", "share_of_atoms": 0.7, "formation_energy_eV_per_atom": -0.519, "structure_is_from": "Alexandria"}, {"formula": "Al", "share_of_atoms": 0.2}, {"formula": "Ge", "share_of_atoms": 0.1}], "energy_above_that_mixture_meV_per_atom": -118}, "measured": ["Measured at an unlisted temperature: a = 4.176 Å and c = 7.177 Å (Zeitschrift für Kristallographie - New Crystal Structures 216, 501, 2001; COD 8101147). The relaxed volume is 0.7% smaller. In the measured cell, the relaxed fractional coordinates put every atom within 0.02 Å of its measured place.", "Measured: volume 21.68 Å³/atom (293 K, diffraction)."], "notes_on_the_results": {"notes": ["The states at the Fermi level are averaged over about 0.1 eV. Its bands overlap so little that this average may be what gives it most of them, so they and the Sommerfeld coefficient are only rough.", "Learned potentials relaxed some other structures of this formula and put them higher, and DFT didn't calculate them. The nearest are in space groups Pnma and I4/mmm, and are estimated to lie about 105 and 140 meV per atom higher.", "The relaxed crystal is itself among the listed phases, one from the Materials Project, and the Materials Project or the COD lists a sample in its space group.", "No moments survive from a start with parallel spins.", "It has no gap, as the valence and conduction bands overlap, by at least 0.18 eV.", "Its bands, in r²SCAN, touch or overlap only slightly, and that functional can close a real gap."]}, "run_times": {"relaxation_and_ground_state": ["r²SCAN single point, 4 runs (5 atoms): from 4 s (375 k-points, light settings) to 9 s (375 k-points, spin-polarised, light settings) on 4 vCPUs (Intel Xeon), summing to 30 s.", "r²SCAN relaxation (5 atoms, 450 k-points, 4 steps): 10 s on 4 vCPUs (AMD EPYC).", "r²SCAN single point with band energies, 3 runs (5 atoms, 450 k-points): from 9 s (bands at 11 k-points) to 24 s (bands at 777 k-points) on 4 vCPUs, summing to 45 s.", "Together these used 5.7 vCPU-minutes."]}}